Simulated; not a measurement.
{"formula": "Ca2RhIrO6", "space_group": "C2/m", "property": "a calculation that gave no result", "of": {"calculation": "magnetocrystalline anisotropy", "settings": {"functional": "r2SCAN", "self-consistent": false}}, "method": {"name": "magnetocrystalline anisotropy, for the crystal as relaxed in r²SCAN", "program": "dft"}, "notes": ["The remaining notes are on the crystal's structure and ground state.", "Without a U, r²SCAN can turn an insulating oxide or halide with moments into a metal.", "The magnetic orders were compared without spin–orbit coupling, which is strong on Rh and Ir, and can change which is lowest.", "r²SCAN can give a metal moments that are too large, or that the real one lacks, and can choose the wrong order."], "caution": "The crystal's structure or ground state is in some doubt; see the notes after the results.", "structure": {"cell": {"a": 9.786, "b": 3.139, "c": 7.299, "beta": 90.09}, "sites": [["Ca", "4i", 0.2491, 0, 0.2427], ["Rh", "2a", 0, 0, 0], ["Ir", "2c", 0, 0, 0.5], ["O", "4i", 0.0772, 0, 0.7465], ["O", "4i", 0.3728, 0, 0.9492], ["O", "4i", 0.375, 0, 0.5526]], "relaxed_in": "r²SCAN", "starting_structure": "a calculated one from the Materials Project"}, "ground_state": {"method": "r²SCAN", "program": "dft", "energy_above_hull_meV_per_atom": 5, "magnetic_order": "ferromagnetic", "kind_of_order_is_decided_in_this_method": false}, "notes_on_the_results": {"notes": ["The anisotropy is not settled, since the spins' response to spin–orbit coupling could not be solved.", "The remaining notes are on the crystal's structure and ground state.", "The magnetic order is undecided, since the lowest states are too close to rank with confidence.", "Spin–orbit coupling takes the ground state's density of states at the Fermi level from 0.23 to 0.28 per eV per atom."]}, "run_times": {"this_calculation": ["r²SCAN single point with force-theorem magnetic anisotropy, stopped by an error (10 atoms, 400 k-points, spin-polarised): 34 s on 16 vCPUs (AMD EPYC)."]}}